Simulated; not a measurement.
{"formula": "Cr", "space_group": "Im-3m", "property": "dilute substitutional solute", "of": {"solute": "Sn"}, "method": {"name": "r²SCAN supercell, relaxed in a fixed cell and corrected for its strain", "program": "dft", "known_error": "In pure non-magnetic metals, plain r²SCAN missed 22 measured heats of solution by 0.13 eV on average and up to 0.5, 32 changes of volume by 0.6 Å³ and up to 3.8, with transition metals' the worst, and 18 bindings with a vacancy by 0.07 eV and up to 0.2, and all three heats at saturation were 0.3 to 0.7 eV too high; no magnet was checked in this functional."}, "notes": ["One atom of Sn took the place of one of Cr in an antiferromagnetic supercell of 64 atoms that repeats every 10.3 Å, and the atoms were relaxed in the fixed cell.", "No site between the atoms was calculated. Each relaxation kept its starting symmetry, so a lower form with less would have been missed. Zero-point motion and the entropy of vibrations are left out.", "The remaining notes are on the crystal's structure and ground state.", "r²SCAN can give a metal moments that are too large, or that the real one lacks, and can choose the wrong order.", "r²SCAN's large moments on Cr made several metals' volumes over 5% too large in our tests."], "caution": "Some of these results are doubtful; see the notes after them.", "values": {"replaces": "Cr", "heat_of_solution_from_its_element_eV": 0.96, "heat_of_solution_at_saturation_eV": 0.96, "change_of_volume_Å3_per_solute_atom": 8.0}, "structure": {"cell": {"a": 2.961}, "sites": [["Cr", "2a", 0, 0, 0]], "relaxed_in": "r²SCAN", "starting_structure": "a measured one from the Crystallography Open Database"}, "ground_state": {"method": "r²SCAN", "program": "dft", "energy_above_hull_meV_per_atom": 0, "magnetic_order": "antiferromagnetic"}, "notes_on_the_results": {"notes": ["Its heat of solution is 0.96 eV, counted from grey Sn (space group Fd-3m). None of the compounds of Sn that were calculated would form first, so the heat at saturation is the same. The higher that is, the less dissolves. r²SCAN puts grey tin about 0.1 eV too low beside the metal, which raises a heat that is counted from it.", "Relaxing moves the nearest atoms: 14 Cr by 0.05 Å outwards on average. By the cell's stress and the host's bulk modulus, each atom of Sn would swell the crystal by 8.0 Å³, or 61% of a mean atom's volume. For the fixed cell's strain, 0.02 eV has been taken off its energy there. For so large a misfit, larger cells changed the heats by up to 0.2 eV in our tests. The Sn has next to no moment.", "The remaining notes are on the crystal's structure and ground state.", "Its volume ends 8% larger than in the measured structure from which it began, which is beyond the usual error.", "Learned potentials relaxed some other structures of this formula and put them higher, and DFT didn't calculate them, so one may still be lower."]}, "run_times": {"this_property": ["Choice of a supercell: 4 s on 16 vCPUs (AMD EPYC).", "r²SCAN single point, 3 runs (2 atoms, 6,912 k-points, spin-polarised): 6 to 7 s each on 4 vCPUs (AMD EPYC), summing to 19 s.", "r²SCAN single point (64 atoms, 6×6×6 k-mesh, spin-polarised): 97 s on 16 vCPUs (AMD EPYC).", "r²SCAN relaxation in a fixed cell, 2 runs (64 atoms, 3×3×3 k-mesh, spin-polarised): 34 s (4 steps) and 42 s (5 steps) on 16 vCPUs (AMD EPYC).", "Together these used 48 vCPU-minutes.", "Its runs, timed or not, include those on the perfect crystal, but not any shared ones behind its elements' energies and its competing phases."]}}